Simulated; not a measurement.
{"formula": "C16H16CdN6O8", "space_group": "P-1", "property": "relaxed structure and formation energy", "method": {"name": "r²SCAN+rVV10", "program": "dft", "known_error": "On molecular and organic crystals with hydrogen in our tests, none with a Hubbard U, it put 14 formation energies 0.1 eV per atom below their measured enthalpies, and made volumes 5% too small, on average. Its competing phases and elements may have used any of our builds. Put on one zero, their energies agreed within 0.13 meV per atom in nine of ten, but about one magnetic run in fifty ended in another state."}, "notes": ["The hull is built from a list of measured and predicted phases of these elements, in the same method. Most of those were relaxed by a learned potential and then loosely by DFT, which in a few left the potential's cell as it was.", "The formation energy leaves out zero-point energy, which matters with so much hydrogen.", "An organic compound can lie far above the hull and still keep, since its bonds change only over high barriers.", "The groups are judged by their atoms' distances, and leave out bonds to metals.", "A label such as C1 counts that element's sites, in the structure's order.", "The formation energy is relative to hcp Cd, graphite, O₂ molecules, N₂ molecules and H₂ molecules.", "Our list of phases has no other structure of this formula, so none was compared.", "The gap in r²SCAN+rVV10 is typically 20 to 30% too narrow, by our tests."], "values": {"formation_energy_eV_per_atom": -0.233, "energy_above_hull_meV_per_atom": 371, "cohesive_energy_eV_per_atom": 4.78, "band_gap_eV": 3.19, "gap_is_direct": false, "least_direct_gap_eV": 3.26, "density_g_per_cm3": 2.07, "volume_Å3_per_atom": 9.11, "magnetic_order": "none", "covalent_groups_of_non_metals_per_formula_unit": {"C16H16N4O2": 1, "NO3": 2}, "dimensions_of_bonding": 2, "is_polar": false, "nearest_neighbours_Å": {"C–H": 1.08, "O–N": 1.24, "C–O": 1.25, "C–N": 1.33, "C–C": 1.38, "Cd–O": 2.3}, "neighbours": {"Cd": "4 O (2 at 2.30 and 2 at 2.33 Å) and 2 N at 2.31 Å [CdO₄N₂ octahedron, angles 83 to 97°]", "C1 and C3": "1 H at 1.08 Å, 1 N at 1.34 Å and 1 C at 1.38 to 1.39 Å (N–C–C 123°)", "C2 and C5": "1 H at 1.08 Å and 2 C at 1.38 to 1.39 Å (C–C–C 118 to 119°)", "C4": "3 C (2 at 1.39 and 1 at 1.50 Å)", "C6": "1 O at 1.25 Å, 1 N at 1.33 Å (O–C–N 121°) and 1 C at 1.50 Å", "C7 and C8": "2 H at 1.09 Å (109° apart), 1 N at 1.46 Å and 1 C at 1.52 Å (N–C–C 110°)", "O1 and O3": "1 N at 1.24 Å", "O2": "1 N at 1.28 Å and 1 Cd at 2.33 Å (N–O–Cd 124°)", "O4": "1 C at 1.25 Å and 1 Cd at 2.30 Å (C–O–Cd 135°)", "N1": "2 C at 1.34 Å (118° apart) and 1 Cd at 2.31 Å", "N2": "3 O (2 at 1.24 and 1 at 1.28 Å)", "N3": "3 C (1 at 1.33 and 2 at 1.46 Å)", "H1, H2, H3, H4, H5, H6, H7 and H8": "1 C at 1.08 to 1.09 Å"}, "lowest_mixture_of_other_formulas": [{"formula": "NH4CH2O2N", "space_group": "Ibam", "share_of_atoms": 0.585, "formation_energy_eV_per_atom": -0.731, "structure_is_from": "the Materials Project"}, {"formula": "C", "share_of_atoms": 0.255}, {"formula": "CdCO3", "space_group": "R-3c", "share_of_atoms": 0.106, "formation_energy_eV_per_atom": -1.547, "structure_is_from": "the Materials Project"}, {"formula": "C3H6N6", "space_group": "P2_1/c", "share_of_atoms": 0.053, "formation_energy_eV_per_atom": -0.23}], "energy_above_that_mixture_meV_per_atom": 371}, "measured": ["Measured at 173 K: a = 7.421 Å, b = 7.663 Å, c = 8.950 Å, α = 80.47°, β = 79.33° and γ = 63.62° (Lucas et al., CrystEngComm, 2010; COD 7238322). The relaxed volume is 4.1% smaller. In the measured cell, the relaxed fractional coordinates put every atom but H within 0.09 Å of its measured place, and every H within 0.22 Å. A measured place of H is often rough, above all where it was found with X-rays, which hardly see H and put it too near the atom that it is bonded to.", "Measured: volume 9.49 Å³/atom (173 K, diffraction)."], "structure": {"cell": {"a": 7.107, "b": 7.577, "c": 8.949, "alpha": 80.71, "beta": 80.33, "gamma": 64.88}, "sites": [["Cd", "1a", 0, 0, 0], ["C", "2i", 0.0873, 0.6775, 0.7682], ["C", "2i", 0.1607, 0.4947, 0.7148], ["C", "2i", 0.2473, 0.5431, 0.9877], ["C", "2i", 0.281, 0.3303, 0.8052], ["C", "2i", 0.3243, 0.3564, 0.9441], ["C", "2i", 0.3537, 0.1215, 0.7753], ["C", "2i", 0.4598, 0.8347, 0.4795], ["C", "2i", 0.4625, 0.1524, 0.3756], ["O", "2i", 0.0204, 0.1733, 0.6005], ["O", "2i", 0.1983, 0.8523, 0.2036], ["O", "2i", 0.2729, 0.5787, 0.349], ["O", "2i", 0.3076, 0.0112, 0.8806], ["N", "2i", 0.1282, 0.7018, 0.9023], ["N", "2i", 0.1487, 0.7508, 0.3195], ["N", "2i", 0.4712, 0.0529, 0.648], ["H", "2i", 0.0069, 0.1903, 0.2983], ["H", "2i", 0.1215, 0.4843, 0.6057], ["H", "2i", 0.2818, 0.5677, 0.0938], ["H", "2i", 0.2889, 0.8986, 0.4939], ["H", "2i", 0.2918, 0.2234, 0.3859], ["H", "2i", 0.4195, 0.2319, 0.0163], ["H", "2i", 0.4742, 0.7762, 0.7218], ["H", "2i", 0.483, 0.3173, 0.5425]], "relaxed_in": "r²SCAN+rVV10", "before_relaxation": {"source": "a measured one from the Crystallography Open Database", "space_group": "P-1", "cell": {"a": 7.421, "b": 7.663, "c": 8.95, "alpha": 80.47, "beta": 79.33, "gamma": 63.62}, "sites": [["Cd", "1a", 0, 0, 0], ["C", "2i", 0.0835, 0.6735, 0.7748], ["C", "2i", 0.1534, 0.4916, 0.7227], ["C", "2i", 0.252, 0.5415, 0.9854], ["C", "2i", 0.2773, 0.3281, 0.8086], ["C", "2i", 0.3275, 0.3548, 0.942], ["C", "2i", 0.3469, 0.1199, 0.7778], ["C", "2i", 0.4637, 0.8371, 0.4756], ["C", "2i", 0.4673, 0.1543, 0.3772], ["O", "2i", 0.0222, 0.1708, 0.6018], ["O", "2i", 0.191, 0.8547, 0.2022], ["O", "2i", 0.2696, 0.5875, 0.3524], ["O", "2i", 0.2982, 0.0115, 0.8817], ["N", "2i", 0.1287, 0.7001, 0.9046], ["N", "2i", 0.1431, 0.7561, 0.3198], ["N", "2i", 0.4653, 0.0512, 0.6495], ["H", "2i", 0.0009, 0.2149, 0.2845], ["H", "2i", 0.1174, 0.4788, 0.63], ["H", "2i", 0.2889, 0.5585, 0.0762], ["H", "2i", 0.3138, 0.8922, 0.4872], ["H", "2i", 0.3176, 0.2233, 0.3846], ["H", "2i", 0.4129, 0.2458, 0.0029], ["H", "2i", 0.475, 0.7798, 0.7094], ["H", "2i", 0.4811, 0.3007, 0.5472]]}}, "notes_on_the_results": {"notes": ["DFT reaches this structure both by itself and after a learned potential has taken the relaxation's first steps. No distortion of lower symmetry was looked for, except any that an order of spins or orbitals brings, so the crystal may be unstable against one.", "Through its 4 O, Cd shares corners with 2 N. Through its 3 O, N2 shares a corner with 1 Cd. That count leaves out C.", "The strongest bonds, judged by their lengths, form layers, and the shortest contact between those is O–H at 2.24 Å. Between atoms other than H it is C–O at 2.91 Å.", "No moments survive from a start with parallel spins.", "The band gap is indirect, from the zone-boundary point k = (0.5, 0.5, 0.5) to the zone-boundary point k = (0, 0, 0.5). The least direct gap lies at a point near k = (0, 0.17, 0.08). Here k is in the reciprocal axes of the conventional cell."]}, "run_times": {"relaxation_and_ground_state": ["The learned potential PET-MAD, first guess at the structure, which DFT may not use (47 atoms): 25 s on 4 vCPUs (Intel Xeon).", "r²SCAN+rVV10 single point, 2 runs (47 atoms, 3×3×3 k-mesh, spin-polarised): 13 to 20 s each on 16 vCPUs (AMD EPYC).", "r²SCAN+rVV10 relaxation, 4 runs (47 atoms): from 11 s (24 k-points, 2 steps) to 36 s (3×3×3 k-mesh, 15 steps) on 16 vCPUs (AMD EPYC), summing to 95 s.", "r²SCAN+rVV10 single point with band energies, 2 runs (47 atoms, 24 k-points): 13 s (bands at 45 k-points) and 26 s (bands at 91 k-points) on 16 vCPUs (AMD EPYC).", "Together these used 46 vCPU-minutes."]}}